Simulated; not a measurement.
{"formula": "La2CoF8", "space_group": "C2/m", "property": "orbital make-up of the electronic states", "method": {"name": "r²SCAN+U (U = 2.3 eV on Co), with Löwdin's projections of the states", "program": "our DFT code", "known_error": "In our tests on eleven compounds of Cr to Ni, VASP's U, which acts on other orbitals than our DFT code's, gave the d states 1 to 9 points more of the valence edge, in one made the lowest empty state another band's, and moved the d states' centre up by up to 0.4 eV and the anion's p down by up to 0.6 in the five where those were compared, while another choice of orbitals often changes a share by 10 to 60% of itself."}, "notes": ["Our DFT code projects the states on free atoms' orbitals, made orthogonal by Löwdin's method, and our own script averages over energy, so counts and shares are approximate.", "A shell's centre is the mean energy of the middle 80% of its filled states, over all its element's atoms, and its marks are the means around their 10% and 90% points. Its count includes its share of the bonds, so a formally empty shell has one too.", "What a shell has below the lowest energy that is counted, as in the 2s bands of N, O and F, is left out, so its count can be short.", "Energies are from the valence-band top, and states are counted down to −12 eV. A shell may have gaps between its marks, so its centre is a mean and needn't be a level. Weight in a distant band can pull a mark far out, and the centre too.", "The U lowers the filled states of the shell that it acts on and raises the empty ones, so these figures depend on its size.", "The shares of the highest filled and the lowest empty state are means over any states that are degenerate with them. Those within 0.3 eV can differ, since a flatter band nearby can outweigh that state.", "The rest of the states lies in shells that aren't named, such as most elements' outer s, or in no orbital, as between the atoms. Most metals' empty p shells aren't projected on, so their neighbours' counts and shares take in part of that weight.", "The d shell of La is wide enough to take in part of the neighbours' states, so its weight in the filled states can be too high.", "The f shell of La is empty in the free atom, so its count is mixed in from other states, and its weight in the filled states depends much on the projection.", "r²SCAN puts the empty f levels of La too low, so their share of the lowest empty states can be too high.", "The remaining notes are on the crystal's structure and ground state.", "In our tests on five chlorides and bromides, the gap in r²SCAN with a U was up to 1.5 eV too narrow. We have tested no fluoride, whose gap may be several eV too narrow.", "r²SCAN+U can choose the wrong magnetic order, or give one to a crystal that really has none."], "caution": "The crystal's structure or ground state is in some doubt; see the notes after the results.", "values": {"filled_shells": {"La 5d": {"electrons_per_atom": 0.9, "centre_eV": -4.56, "lower_mark_eV": -5.5, "upper_mark_eV": -3.3}, "La 4f": {"electrons_per_atom": 0.2, "centre_eV": -3.83, "lower_mark_eV": -4.9, "upper_mark_eV": -2.5}, "Co 3d": {"electrons_per_atom": 7.1, "centre_eV": -2.16, "lower_mark_eV": -5.3, "upper_mark_eV": -0.1}, "F 2p": {"electrons_per_atom": 5.5, "centre_eV": -3.87, "lower_mark_eV": -5.1, "upper_mark_eV": -2.7}}, "shares_within_0.3_eV_of_the_valence_band_top_percent": {"Co 3d": 88, "F 2p": 11, "the rest": 1}, "shares_within_0.3_eV_of_the_conduction_band_bottom_percent": {"Co 3d": 94, "F 2p": 2, "La 4f": 2, "La 5d": 1}, "shares_of_the_highest_filled_state_percent": {"Co 3d": 87, "F 2p": 11}, "shares_of_the_lowest_empty_state_percent": {"Co 3d": 92, "La 5d": 3, "La 4f": 3, "F 2p": 1, "the rest": 1}, "other_spins_edge_below_the_valence_band_top_eV": 0.81, "other_spins_edge_above_the_conduction_band_bottom_eV": 0.76, "top_and_bottom_have_opposite_spins": false}, "structure": {"cell": {"a": 10.017, "b": 7.49, "c": 4.744, "beta": 109.25}, "sites": [["La", "4i", 0.3225, 0, 0.6277], ["Co", "2a", 0, 0, 0], ["F", "4i", 0.1275, 0, 0.767], ["F", "4i", 0.4173, 0, 0.1959], ["F", "8j", 0.1416, 0.187, 0.267]], "relaxed_in": "r²SCAN+U (U = 2.3 eV on Co)", "starting_structure": "a calculated one from the Alexandria database"}, "ground_state": {"method": "r²SCAN+U", "program": "our DFT code", "energy_above_hull_meV_per_atom": 78, "magnetic_order": "ferromagnetic", "kind_of_order_is_decided_in_this_method": false}, "notes_on_the_results": {"notes": ["The remaining notes are on the crystal's structure and ground state.", "The magnetic order is undecided, since the lowest states are too close to rank with confidence.", "The gap depends on the order: in r²SCAN+U and on the same k-points, another state, with opposed spins and no net moment, has a gap that is 0.05 eV wider.", "The electrons with a U may settle in several states, and this is the lowest that a search found in this cell."]}, "run_times": {"this_property": ["Our DFT code, r²SCAN+U single point with density of states (11 atoms, 150 k-points, 1,300-point k-mesh for the density of states, spin-polarised): 40 s on 16 vCPUs (AMD EPYC)."]}}